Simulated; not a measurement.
{"formula": "C7H4N4S", "space_group": "P2_1/c", "property": "Bader charges", "method": {"name": "r²SCAN+rVV10, with Bader's analysis of the density", "program": "our DFT code", "known_error": "In our tests on over 100 crystals, our DFT code's and VASP's mean charges of an element differed by 0.01 e in the median, and by about 0.3 e at most, in perchlorates, where our DFT code's match a calculation with all the electrons."}, "notes": ["Sites are numbered by element in the order of the structure's list, and are given only where an element's atoms differ by 0.05 e or more.", "A Bader charge is not an oxidation state: in a salt it's usually smaller, and in an alloy it also counts how the atoms share the space.", "Our own script averages the atoms' charges, and gives any maximum of the density on a bond between two like atoms of a non-metal or metalloid to those atoms.", "The remaining notes are on the crystal's structure and ground state.", "In a crystal of molecules, the gap in r²SCAN+rVV10 was typically 35 to 45% narrower than by G₀W₀ in our tests."], "values": {"mean_charges_e": {"C": 0.22, "H": 0.23, "N": -0.7, "S": 0.3}, "charges_of_unlike_sites_e": {"C1": -0.29, "C2": 0.01, "C3": -0.01, "C4": -0.19, "C5": 0.95, "C6": 0.5, "C7": 0.57, "H1": 0.15, "H2": 0.11, "H3": 0.11, "H4": 0.55, "N1": -1.25, "N2": -0.85, "N3": -0.63, "N4": -0.05}, "mean_basin_volumes_Å3": {"C": 10.4, "H": 5.1, "N": 15.3, "S": 23.6}}, "structure": {"cell": {"a": 8.609, "b": 9.267, "c": 9.033, "beta": 90.83}, "sites": [["C", "4e", 0.0825, 0.133, 0.3], ["C", "4e", 0.147, 0.2382, 0.3884], ["C", "4e", 0.2425, 0.1814, 0.5021], ["C", "4e", 0.2487, 0.0324, 0.4997], ["C", "4e", 0.2629, 0.6824, 0.5298], ["C", "4e", 0.3353, 0.5609, 0.0964], ["C", "4e", 0.3443, 0.711, 0.1094], ["H", "4e", 0.0063, 0.1442, 0.2046], ["H", "4e", 0.1271, 0.1474, 0.8734], ["H", "4e", 0.3038, 0.2479, 0.5824], ["H", "4e", 0.4726, 0.0906, 0.728], ["N", "4e", 0.1949, 0.5952, 0.4639], ["N", "4e", 0.4374, 0.5147, 0.2012], ["N", "4e", 0.4499, 0.7431, 0.2191], ["N", "4e", 0.4948, 0.124, 0.2267], ["S", "4e", 0.1368, 0.5355, 0.8554]], "relaxed_in": "r²SCAN+rVV10", "starting_structure": "a measured one from the Crystallography Open Database"}, "ground_state": {"method": "r²SCAN+rVV10", "program": "our DFT code", "energy_above_hull_meV_per_atom": 322, "magnetic_order": "none"}, "run_times": {"this_property": ["Our DFT code, r²SCAN+rVV10 single point with Bader charges (64 atoms, 54 k-points): 46 s on 16 vCPUs (Intel Xeon)."]}}